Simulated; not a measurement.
{"formula": "LuFe2", "space_group": "Fd-3m", "property": "formation and cohesive energy", "units": {"formation energy": "eV per atom", "cohesive energy": "eV per atom"}, "notes": ["These energies are for 0 K, without zero-point motion, and without spin–orbit coupling unless their method names it.", "The starting structure is a calculated one from the Materials Project, with 6 atoms in the primitive cell.", "Each ground state has the lowest of a few collinear magnetic orders, which needn't be the real crystal's.", "A method without structure_from relaxed the crystal itself. Its time sums all of its runs on this crystal, with any search of magnetic orders. A method with structure_from starts from that ground state, whose runs its time leaves out, and so does one with relaxed_again_from, which then relaxes the crystal by its own method. Runs on elements and free atoms, which many crystals share, are mostly left out too. Machines differ, so like runs' times can differ severalfold. K-points are counted before symmetry."], "calculated": {"learned potentials": [{"method": "MACE-MPA-0 (a learned potential that was trained on PBE), at its own relaxed structure and not DFT's", "program": "UPET 0.3.1; MACE 0.3.16; ASE 3.30", "values": {"formation energy": -0.175}, "vCPU_hours": 0.35, "longest_run": "The learned potentials MACE-MPA-0, PET-MAD, PET-OMat and PET-OMATPES, relaxation in each (24 atoms): 35 s on 4 vCPUs (AMD EPYC)", "time_is_shared_with": ["PET-OMATPES", "PET-OMat"]}, {"method": "PET-OMat (a learned potential that was trained on PBE), at its own relaxed structure and not DFT's", "program": "UPET 0.3.1; MACE 0.3.16; ASE 3.30", "values": {"formation energy": -0.172}, "vCPU_hours": 0.35, "longest_run": "The learned potentials MACE-MPA-0, PET-MAD, PET-OMat and PET-OMATPES, relaxation in each (24 atoms): 35 s on 4 vCPUs (AMD EPYC)", "time_is_shared_with": ["PET-OMATPES", "MACE-MPA-0"]}, {"method": "PET-OMATPES (a learned potential that was trained on r²SCAN), at its own relaxed structure and not DFT's", "program": "UPET 0.3.1; MACE 0.3.16; ASE 3.30", "notes": ["In our tests against r²SCAN, PET-OMATPES's formation energies were typically 0.1 eV too high for each Fe (with a scatter of 0.15)."], "values": {"formation energy": -0.081}, "vCPU_hours": 0.35, "longest_run": "The learned potentials MACE-MPA-0, PET-MAD, PET-OMat and PET-OMATPES, relaxation in each (24 atoms): 35 s on 4 vCPUs (AMD EPYC)", "time_is_shared_with": ["PET-OMat", "MACE-MPA-0"]}], "the local density approximation": [{"method": "LDA", "program": "our DFT code", "notes": ["Its PAW files were made for PBE, and in tests two programs' LDA formation energies typically differed by 0.01 eV per atom, and by 0.02 in oxides."], "values": {"formation energy": -0.135}, "magnetic_order": "ferromagnetic", "vCPU_hours": 0.45, "longest_run": "Our DFT code, LDA single point (12 atoms, 256 k-points, spin-polarised, light settings): 72 s on 4 vCPUs (Intel Xeon)"}], "GGAs": [{"method": "AM05", "program": "VASP 6.6.1", "values": {"formation energy": -0.134}, "magnetic_order": "ferromagnetic", "notes_on_the_results": {"notes": ["Its formation energy is from hcp Lu (space group P6_3/mmc) and hcp Fe (space group P6_3/mmc, antiferromagnetic in AM05, unlike the real metal; AM05 puts this form 46 meV per atom lower than bcc Fe)."]}}, {"method": "BLYP", "program": "our DFT code", "values": {"formation energy": -0.188}, "magnetic_order": "ferromagnetic", "vCPU_hours": 0.53, "longest_run": "Our DFT code, BLYP single point (12 atoms, 256 k-points, spin-polarised, light settings): 57 s on 4 vCPUs (Intel Xeon)"}, {"method": "PBE", "program": "VASP 6.6.1", "values": {"formation energy": -0.153}, "magnetic_order": "ferromagnetic"}, {"method": "PBE", "program": "our DFT code", "values": {"formation energy": -0.158}, "magnetic_order": "ferromagnetic", "vCPU_hours": 0.43, "longest_run": "Our DFT code, PBE single point (12 atoms, 500 k-points, spin-polarised): 47 s on 4 vCPUs (AMD EPYC)"}, {"method": "PBEsol", "program": "our DFT code", "values": {"formation energy": -0.161}, "magnetic_order": "ferromagnetic", "vCPU_hours": 0.34, "longest_run": "Our DFT code, PBEsol single point (12 atoms, 500 k-points, spin-polarised): 26 s on 4 vCPUs (AMD EPYC)", "notes_on_the_results": {"notes": ["Its formation energy is from hcp Lu (space group P6_3/mmc) and hcp Fe (space group P6_3/mmc, antiferromagnetic in PBEsol, unlike the real metal; PBEsol puts this form 37 meV per atom lower than bcc Fe)."]}}, {"method": "PBEsol", "program": "VASP 6.6.1", "values": {"formation energy": -0.155}, "magnetic_order": "ferromagnetic", "notes_on_the_results": {"notes": ["Its formation energy is from hcp Lu (space group P6_3/mmc) and hcp Fe (space group P6_3/mmc, antiferromagnetic in PBEsol, unlike the real metal; PBEsol puts this form 36 meV per atom lower than bcc Fe)."]}}, {"method": "revPBE", "program": "our DFT code", "values": {"formation energy": -0.141}, "magnetic_order": "ferromagnetic", "vCPU_hours": 0.43, "longest_run": "Our DFT code, revPBE single point (12 atoms, 500 k-points, spin-polarised): 54 s on 4 vCPUs (Intel Xeon)"}, {"method": "RPBE", "program": "our DFT code", "values": {"formation energy": -0.135}, "magnetic_order": "ferromagnetic", "vCPU_hours": 0.42, "longest_run": "Our DFT code, RPBE single point (12 atoms, 216 k-points, spin-polarised, light settings): 35 s on 4 vCPUs (Intel Xeon)"}], "GGAs with dispersion forces": [{"method": "BEEF-vdW", "program": "VASP 6.6.1", "values": {"formation energy": -0.14}, "magnetic_order": "ferromagnetic"}, {"method": "optB88-vdW", "program": "VASP 6.6.1", "values": {"formation energy": -0.2}, "magnetic_order": "ferromagnetic"}, {"method": "PBE+D3", "program": "our DFT code", "values": {"formation energy": -0.189}, "magnetic_order": "ferromagnetic", "vCPU_hours": 0.36, "longest_run": "Our DFT code, PBE+D3 single point (12 atoms, 256 k-points, spin-polarised, light settings): 32 s on 4 vCPUs (Intel Xeon)"}, {"method": "rev-vdW-DF2", "program": "VASP 6.6.1", "values": {"formation energy": -0.187}, "magnetic_order": "ferromagnetic"}, {"method": "revPBE+D3", "program": "our DFT code", "values": {"formation energy": -0.189}, "magnetic_order": "ferromagnetic", "vCPU_hours": 0.35, "longest_run": "Our DFT code, revPBE+D3 single point (12 atoms, 216 k-points, spin-polarised, light settings): 29 s on 4 vCPUs (Intel Xeon)"}, {"method": "rVV10", "program": "VASP 6.6.1", "values": {"formation energy": -0.179}, "magnetic_order": "ferromagnetic"}, {"method": "vdW-DF-cx", "program": "VASP 6.6.1", "values": {"formation energy": -0.186}, "magnetic_order": "ferromagnetic"}, {"method": "vdW-DF2", "program": "VASP 6.6.1", "values": {"formation energy": -0.189}, "magnetic_order": "ferromagnetic"}, {"method": "vdW-DF3-opt2", "program": "VASP 6.6.1", "values": {"formation energy": -0.189}, "magnetic_order": "ferromagnetic"}, {"method": "BEEF-vdW, with its ensemble's spread", "program": "VASP 6.6.1", "relaxed_again_from": "r²SCAN", "magnetic_order_of_its_ground_state": "ferromagnetic", "uncertainty_of_the_calculation": {"formation energy": 0.05}, "values": {"formation energy": -0.14}}], "meta-GGAs": [{"method": "LAK", "program": "VASP 6.6.1", "values": {"formation energy": 0.018}, "magnetic_order": "ferrimagnetic", "notes_on_the_results": {"notes": ["Its formation energy is from hcp Lu (space group P6_3/mmc, ferromagnetic in LAK, unlike the real metal) and ferromagnetic bcc Fe (space group Im-3m)."]}}, {"method": "MS2", "program": "VASP 6.6.1", "notes": ["In our tests on magnetic metals, MS2's runs in VASP on one structure settled in states up to 0.17 eV per atom apart."], "values": {"formation energy": -0.063}, "magnetic_order": "ferromagnetic"}, {"method": "OFR2", "program": "VASP 6.6.1", "notes": ["In our tests this functional took one or more elements, which it isn't run on, to energies that seem too low by over 0.1 eV per atom. A compound could do the same."], "values": {"formation energy": -0.142}, "magnetic_order": "ferromagnetic"}, {"method": "r²SCAN", "program": "our DFT code", "values": {"formation energy": -0.057, "cohesive energy": 4.61}, "magnetic_order": "ferromagnetic", "vCPU_hours": 0.54, "longest_run": "Our DFT code, r²SCAN relaxation (12 atoms, 192 k-points, spin-polarised, 6 steps): 36 s on 16 vCPUs (AMD EPYC)", "notes_on_the_results": {"notes": ["Its formation energy is from hcp Lu (space group P6_3/mmc, ferromagnetic in r²SCAN, unlike the real metal; the moments lower it by about 25 meV per atom) and ferromagnetic bcc Fe (space group Im-3m)."]}}, {"method": "r²SCAN", "program": "VASP 6.6.1", "values": {"formation energy": -0.044, "cohesive energy": 4.59}, "magnetic_order": "ferromagnetic", "notes_on_the_results": {"notes": ["Its formation energy is from hcp Lu (space group P6_3/mmc, ferromagnetic in r²SCAN, unlike the real metal; the moments lower it by about 25 meV per atom) and ferromagnetic bcc Fe (space group Im-3m)."]}}, {"method": "r²SCAN", "program": "ABINIT 10.8.3", "values": {"formation energy": -0.057}, "magnetic_order": "ferromagnetic"}, {"method": "r²SCAN+D3", "program": "our DFT code", "values": {"formation energy": -0.069}, "magnetic_order": "ferromagnetic", "vCPU_hours": 0.5, "longest_run": "Our DFT code, r²SCAN+D3 single point (12 atoms, 216 k-points, spin-polarised, light settings): 37 s on 4 vCPUs (Intel Xeon)", "notes_on_the_results": {"notes": ["Its formation energy is from hcp Lu (space group P6_3/mmc, ferromagnetic in r²SCAN+D3, unlike the real metal; the moments lower it by about 25 meV per atom) and ferromagnetic bcc Fe (space group Im-3m)."]}}, {"method": "r²SCAN+D4", "program": "our DFT code", "values": {"formation energy": -0.054}, "magnetic_order": "ferromagnetic", "vCPU_hours": 0.43, "longest_run": "Our DFT code, r²SCAN+D4 single point (12 atoms, 256 k-points, spin-polarised, light settings): 33 s on 4 vCPUs (Intel Xeon)", "notes_on_the_results": {"notes": ["Its formation energy is from hcp Lu (space group P6_3/mmc, ferromagnetic in r²SCAN+D4, unlike the real metal; the moments lower it by about 25 meV per atom) and ferromagnetic bcc Fe (space group Im-3m)."]}}, {"method": "r²SCAN+rVV10", "program": "our DFT code", "values": {"formation energy": -0.066, "cohesive energy": 4.88}, "magnetic_order": "ferromagnetic", "vCPU_hours": 0.63, "longest_run": "Our DFT code, r²SCAN+rVV10 single point (12 atoms, 216 k-points, spin-polarised, light settings): 42 s on 4 vCPUs (Intel Xeon)", "notes_on_the_results": {"notes": ["Its formation energy is from hcp Lu (space group P6_3/mmc, ferromagnetic in r²SCAN+rVV10, unlike the real metal; the moments lower it by about 25 meV per atom) and ferromagnetic bcc Fe (space group Im-3m)."]}}], "hybrid functionals": [{"method": "B3LYP", "program": "our DFT code", "values": {"formation energy": 0.011}, "magnetic_order": "ferrimagnetic", "vCPU_hours": 14, "longest_run": "Our DFT code, B3LYP relaxation (12 atoms, 64 k-points, spin-polarised, 7 steps): 28 min on 16 vCPUs (AMD EPYC)", "notes_on_the_results": {"notes": ["Its formation energy is from hcp Lu (space group P6_3/mmc, ferromagnetic in the lowest state that our search found in B3LYP, unlike the real metal) and ferromagnetic bcc Fe (space group Im-3m)."]}}, {"method": "HSE06", "program": "our DFT code", "values": {"formation energy": 0.043}, "magnetic_order": "ferrimagnetic", "vCPU_hours": 7.8, "longest_run": "Our DFT code, HSE06 relaxation (12 atoms, 64 k-points, spin-polarised, 6 steps): 14 min on 16 vCPUs (AMD EPYC)", "notes_on_the_results": {"notes": ["Its formation energy is from hcp Lu (space group P6_3/mmc, ferromagnetic in the lowest state that our search found in HSE06, unlike the real metal; the moments lower it by about 45 meV per atom) and ferromagnetic bcc Fe (space group Im-3m)."]}}, {"method": "HSE06+D3", "program": "our DFT code", "values": {"formation energy": 0.025}, "magnetic_order": "ferrimagnetic", "vCPU_hours": 8.6, "longest_run": "Our DFT code, HSE06+D3 relaxation (12 atoms, 64 k-points, spin-polarised, 6 steps): 19 min on 16 vCPUs (AMD EPYC)", "notes_on_the_results": {"notes": ["Its formation energy is from hcp Lu (space group P6_3/mmc, ferromagnetic in the lowest state that our search found in HSE06+D3, unlike the real metal; the moments lower it by about 45 meV per atom) and ferromagnetic bcc Fe (space group Im-3m)."]}}, {"method": "HSEsol", "program": "our DFT code", "values": {"formation energy": 0.056}, "magnetic_order": "ferrimagnetic", "vCPU_hours": 8.2, "longest_run": "Our DFT code, HSEsol relaxation (12 atoms, 64 k-points, spin-polarised, 6 steps): 12 min on 16 vCPUs (AMD EPYC)", "notes_on_the_results": {"notes": ["Its formation energy is from hcp Lu (space group P6_3/mmc, ferromagnetic in the lowest state that our search found in HSEsol, unlike the real metal) and ferromagnetic bcc Fe (space group Im-3m)."]}}, {"method": "PBE0", "program": "our DFT code", "values": {"formation energy": 0.04}, "magnetic_order": "ferrimagnetic", "vCPU_hours": 13, "longest_run": "Our DFT code, PBE0 relaxation (12 atoms, 64 k-points, spin-polarised, 6 steps): 25 min on 16 vCPUs (AMD EPYC)", "notes_on_the_results": {"notes": ["Its formation energy is from hcp Lu (space group P6_3/mmc, ferromagnetic in the lowest state that our search found in PBE0, unlike the real metal) and ferromagnetic bcc Fe (space group Im-3m)."]}}, {"method": "r²SCAN0", "program": "our DFT code", "values": {"formation energy": 0.029}, "magnetic_order": "ferrimagnetic", "vCPU_hours": 14, "longest_run": "Our DFT code, r²SCAN0 relaxation (12 atoms, 64 k-points, spin-polarised, 8 steps): 30 min on 16 vCPUs (AMD EPYC)", "notes_on_the_results": {"notes": ["Its formation energy is from hcp Lu (space group P6_3/mmc, ferromagnetic in the lowest state that our search found in r²SCAN0, unlike the real metal) and ferromagnetic bcc Fe (space group Im-3m)."]}}, {"method": "r²SCANh", "program": "our DFT code", "values": {"formation energy": 0.017}, "magnetic_order": "ferrimagnetic", "vCPU_hours": 9.3, "longest_run": "Our DFT code, r²SCANh relaxation (12 atoms, 64 k-points, spin-polarised, 5 steps): 13 min on 16 vCPUs (AMD EPYC)", "notes_on_the_results": {"notes": ["Its formation energy is from hcp Lu (space group P6_3/mmc, ferromagnetic in the lowest state that our search found in r²SCANh, unlike the real metal) and ferromagnetic bcc Fe (space group Im-3m)."]}}], "the RPA": [{"method": "RPA", "program": "VASP 6.6.1", "structure_from": "r²SCAN", "magnetic_order_of_its_ground_state": "ferromagnetic", "uncertainty_of_the_calculation": {"formation energy": 0.15, "cohesive energy": 0.44}, "notes": ["In our two tests on magnetic alloys the RPA was no surer than r²SCAN.", "The RPA's orbitals, r²SCAN's and not PBEsol's, were chosen here partly because they matched measured energies and volumes slightly better, in tests that may have included this crystal."], "values": {"formation energy": -0.08, "cohesive energy": 4.25}}]}, "without_a_value": [{"methods": ["SCAN in VASP"], "why": "Our set-up doesn't run it."}, {"methods": ["optB86b-vdW in VASP"], "why": "It ran, and gave no value of this that we count. Its report says: Elemental Fe couldn't be calculated in optB86b-vdW, so there is no formation energy."}, {"methods": ["PBE+U in our DFT code"], "why": "Our set-up doesn't run it: PBE+U's Hubbard U and elements' energies were fitted to oxides, and don't hold in an alloy."}, {"methods": ["revTPSS in VASP"], "why": "Our set-up doesn't run it."}, {"methods": ["r²SCAN-L in VASP"], "why": "Our set-up doesn't run it."}, {"methods": ["AFQMC on cohesion, on r²SCAN in our DFT code"], "why": "Our set-up doesn't run it: This set-up of AFQMC has no energy for a free atom of Lu."}, {"methods": ["diffusion Monte Carlo on cohesion, on r²SCAN in our DFT code"], "why": "Our set-up doesn't run it: This tool has no energy for a free atom of Lu."}]}